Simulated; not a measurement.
{"formula": "HfVCl6", "space_group": "P-31c", "property": "Bader charges", "method": {"name": "r²SCAN+U+rVV10 (U = 1 eV on V), with Bader's analysis of the density", "program": "our DFT code", "known_error": "In our tests on over 100 crystals, our DFT code's and VASP's mean charges of an element differed by 0.01 e in the median, and by about 0.3 e at most, in perchlorates, where our DFT code's match a calculation with all the electrons."}, "notes": ["A Bader charge is not an oxidation state: in a salt it's usually smaller, and in an alloy it also counts how the atoms share the space.", "Our own script averages the atoms' charges, and gives any maximum of the density on a bond between two like atoms of a non-metal or metalloid to those atoms.", "The values leave out spin–orbit coupling.", "The remaining notes are on the crystal's structure and ground state.", "In our tests on five chlorides and bromides, the gap in r²SCAN with a U was up to 1.5 eV too narrow.", "r²SCAN+U+rVV10 can choose the wrong magnetic order, or give one to a crystal that really has none."], "caution": "The crystal's structure or ground state is in some doubt; see the notes after the results.", "structure": {"cell": {"a": 6.216, "c": 11.705}, "sites": [["Hf", "2c", "1/3", "2/3", 0.25], ["V", "2a", 0, 0, 0.25], ["Cl", "12i", 0.0165, 0.3373, 0.1293]], "relaxed_in": "r²SCAN+U+rVV10 (U = 1 eV on V)", "starting_structure": "a calculated one from the Open Quantum Materials Database"}, "values": {"mean_charges_e": {"Hf": 2.49, "V": 1.45, "Cl": -0.66}, "mean_basin_volumes_Å3": {"Hf": 11.4, "V": 11.1, "Cl": 28.9}}, "ground_state": {"method": "r²SCAN+U+rVV10", "program": "our DFT code", "energy_above_hull_meV_per_atom": 0, "magnetic_order": "antiferromagnetic", "kind_of_order_is_decided_in_this_method": false}, "notes_on_the_results": {"notes": ["The remaining notes are on the crystal's structure and ground state.", "The magnetic order is undecided, since the lowest states are too close to rank with confidence.", "The gap depends on the order: in r²SCAN+U+rVV10 and on the same k-points, another state, with a net moment of 3.0 μB per formula unit, has a gap that is 0.11 eV narrower."]}, "run_times": {"this_property": ["Our DFT code, r²SCAN+U+rVV10 single point with Bader charges (32 atoms, 72 k-points, spin-polarised): 1.9 min on 16 vCPUs (Intel Xeon)."]}}